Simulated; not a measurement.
{"formula": "HBO2", "space_group": "P2_1/c", "property": "electric field gradients and quadrupole couplings", "method": {"name": "r²SCAN+rVV10", "program": "dft", "known_error": "In our tests on 74 crystals, 83 quadrupole couplings of various elements lay typically 10% from the measured ones, and within 25% four times in five, though small ones can be far off."}, "notes": ["The gradients are for atoms at rest. Vzz is the tensor's principal value of largest size. A coupling is the size of eQVzz/h, for the isotope's tabulated quadrupole moment Q (Stone, IAEA, INDC(NDS)-0833, 2021). A site's number counts its element's sites in the structure's order.", "Our tests had no ²H. Where water or a CH₃, NH₃ or NH₄ group turns, a measured coupling is an average, and can be far smaller.", "The remaining notes are on the crystal's structure and ground state.", "The gap in r²SCAN+rVV10 is typically 20 to 30% too narrow, by our tests."], "values": {"sites": {"H1": {"Vzz_1e21_V_per_m2": 3.01, "asymmetry": 0.12, "isotope": "2H", "quadrupole_coupling_size_MHz": 0.208, "highest_NQR_line_MHz": 0.162}, "H2": {"Vzz_1e21_V_per_m2": 2.66, "asymmetry": 0.15, "isotope": "2H", "quadrupole_coupling_size_MHz": 0.184, "highest_NQR_line_MHz": 0.145}, "H3": {"Vzz_1e21_V_per_m2": 2.66, "asymmetry": 0.16, "isotope": "2H", "quadrupole_coupling_size_MHz": 0.184, "highest_NQR_line_MHz": 0.145}, "B1": {"Vzz_1e21_V_per_m2": 2.56, "asymmetry": 0.15, "Vzz_axis": "at 88° to its shortest bond (to O)", "isotope": "11B", "quadrupole_coupling_size_MHz": 2.51, "highest_NQR_line_MHz": 1.26}, "B2": {"Vzz_1e21_V_per_m2": 0.81, "asymmetry": 0.6, "Vzz_axis": "towards a neighbouring O", "isotope": "11B", "quadrupole_coupling_size_MHz": 0.798, "highest_NQR_line_MHz": 0.423}, "B3": {"Vzz_1e21_V_per_m2": 2.54, "asymmetry": 0.24, "Vzz_axis": "at 88° to its shortest bond (to O)", "isotope": "11B", "quadrupole_coupling_size_MHz": 2.5, "highest_NQR_line_MHz": 1.26}, "O1": {"Vzz_1e21_V_per_m2": 9.25, "asymmetry": 0.68, "isotope": "17O", "quadrupole_coupling_size_MHz": 5.72, "highest_NQR_line_MHz": 1.6}, "O2": {"Vzz_1e21_V_per_m2": 8.21, "asymmetry": 0.4, "isotope": "17O", "quadrupole_coupling_size_MHz": 5.08, "highest_NQR_line_MHz": 1.48}, "O3": {"Vzz_1e21_V_per_m2": -13.5, "asymmetry": 0.32, "isotope": "17O", "quadrupole_coupling_size_MHz": 8.35, "highest_NQR_line_MHz": 2.46}, "O4": {"Vzz_1e21_V_per_m2": 8.33, "asymmetry": 0.45, "isotope": "17O", "quadrupole_coupling_size_MHz": 5.16, "highest_NQR_line_MHz": 1.49}, "O5": {"Vzz_1e21_V_per_m2": 9.64, "asymmetry": 0.29, "isotope": "17O", "quadrupole_coupling_size_MHz": 5.96, "highest_NQR_line_MHz": 1.76}, "O6": {"Vzz_1e21_V_per_m2": 8.32, "asymmetry": 0.38, "isotope": "17O", "quadrupole_coupling_size_MHz": 5.15, "highest_NQR_line_MHz": 1.51}}}, "structure": {"cell": {"a": 6.716, "b": 8.848, "c": 6.809, "beta": 94.88}, "sites": [["H", "4e", 0.0672, 0.1327, 0.455], ["H", "4e", 0.1248, 0.1322, 0.0036], ["H", "4e", 0.3147, 0.0428, 0.9177], ["B", "4e", 0.1705, 0.6633, 0.9035], ["B", "4e", 0.3293, 0.0434, 0.2335], ["B", "4e", 0.4793, 0.7099, 0.7642], ["O", "4e", 0.0152, 0.7169, 1.0007], ["O", "4e", 0.183, 0.5132, 0.8604], ["O", "4e", 0.219, 0.0449, 0.0225], ["O", "4e", 0.3165, 0.7378, 0.3552], ["O", "4e", 0.3771, 0.1956, 0.2887], ["O", "4e", 0.497, 0.5587, 0.722]], "relaxed_in": "r²SCAN+rVV10", "starting_structure": "a measured one from the Crystallography Open Database"}, "ground_state": {"method": "r²SCAN+rVV10", "program": "dft", "energy_above_hull_meV_per_atom": 0, "magnetic_order": "none"}, "notes_on_the_results": {"notes": ["By Löwdin's projections, B1's p orbital along the axis of Vzz holds 0.51 electrons, and the two across it 0.60 each on average; B2's p orbital along the axis of Vzz holds 0.55 electrons, and the two across it 0.58 each on average; B3's p orbital along the axis of Vzz holds 0.51 electrons, and the two across it 0.61 each on average. These counts move charge from anions to cations, so they compare only between sites with like neighbours, and to about 0.03 electron. In our tests an imbalance of under 0.2 electron followed the gradient poorly.", "The remaining notes are on the crystal's structure and ground state.", "Its volume ends 5% smaller than in the measured structure from which it began. The calculation leaves out thermal and zero-point expansion."]}, "run_times": {"this_property": ["r²SCAN+rVV10 single point with electric field gradients (48 atoms, 96 k-points): 17 s on 16 vCPUs (AMD EPYC).", "r²SCAN+rVV10 single point (48 atoms, 96 k-points): 28 s on 16 vCPUs (AMD EPYC).", "Together these used 12 vCPU-minutes."]}}